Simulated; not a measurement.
{"formula": "K2OsO3", "space_group": "P6_3/m", "property": "refractive index and optical absorption", "method": {"name": "r²SCAN by independent particles, moved to HSE06's gap, without excitons, local fields, phonons or spin–orbit coupling", "program": "dft", "known_error": "We have no test on magnets, and in our tests on 54 other crystals with direct gaps over 1.2 eV, it missed the refractive index measured below the gap by 3% on average."}, "notes": ["In a magnet one shift for all transitions is crude, and those within an ion's own shell, which colour many such crystals, are missing. If p, d or f levels of Os form a band edge, spin–orbit coupling mixes them, which can brighten a weak or forbidden transition, though not one that parity forbids.", "Spin–orbit coupling, which is left out, may change the gap and this spectrum.", "The onsets share the error of HSE06's gap. In our one test on a magnet of a 4d or 5d metal HSE06's gap was about 2 eV wider than the measured one, and in 44 magnetic insulators of 3d metals it missed by 0.7 eV on average.", "The remaining notes are on the crystal's structure and ground state.", "With spin–orbit coupling a gap in r²SCAN is usually too narrow, so it needn't be nearer the real one than the gap without.", "The magnetic orders were compared without spin–orbit coupling, which is strong on Os, and can change which is lowest.", "r²SCAN can choose the wrong magnetic order, or give one to a crystal that really has none."], "caution": "The crystal's structure or ground state is in some doubt; see the notes after the results.", "structure": {"cell": {"a": 6.404, "c": 7.224}, "sites": [["K", "2b", 0, 0, 0], ["K", "2c", "1/3", "2/3", 0.25], ["Os", "2d", "2/3", "1/3", 0.25], ["O", "6h", 0.3585, 0.101, 0.25]], "relaxed_in": "r²SCAN", "starting_structure": "a calculated one from the Open Quantum Materials Database"}, "values": {"refractive_index_at_long_wavelengths": 1.74, "electronic_permittivity": 3.01, "refractive_index_at_589_nm": 1.77, "refractive_index_at_589_nm_by_polarisation": {"across c": 1.81, "along c": 1.7}, "birefringence_at_long_wavelengths": 0.108, "birefringence_at_589_nm": 0.11, "abbe_number": 27, "onset_of_direct_absorption_at_1_per_μm_eV": 3.24, "onset_above_band_gap_eV": 0.02, "onset_of_direct_absorption_at_10_per_μm_eV": 5.91, "direct_absorption_at_589_nm_per_μm": 0, "efficiency_of_an_ideal_solar_cell_0.5_μm_thick_by_direct_absorption_percent": 0.7}, "ground_state": {"method": "r²SCAN", "program": "dft", "energy_above_hull_meV_per_atom": 43, "magnetic_order": "antiferromagnetic"}, "notes_on_the_results": {"notes": ["Every transition is moved up by 1.31 eV, which makes the least direct gap 3.24 eV, as in HSE06. The band gap in HSE06 is 3.22 eV, and without phonons nothing is absorbed between the two.", "The transition across r²SCAN's least direct gap, at L, is forbidden or nearly so: its Kane energy 2|p|²/m is under 0.01 eV. No transition at that point up to 3.0 eV higher has a mean Kane energy of 1 eV.", "Up to 10 eV, the mean ε₂, smoothed by 0.1 eV, has peaks of 0.34 at 5.2 eV, 6.0 at 6.4 eV, 8.1 at 7.6 eV and 7.3 at 8.0 eV.", "The remaining notes are on the crystal's structure and ground state.", "Without a U, the gap in r²SCAN of a compound with moments on an open d shell can be several times too narrow."]}, "run_times": {"this_property": ["HSE06 single point with band energies (12 atoms, 48 k-points, bands at 4 k-points, spin-polarised): 63 s on 16 vCPUs (Intel Xeon).", "r²SCAN single point with independent-particle optics (12 atoms, 180 k-points, 111 bands, k·p interpolation between the k-points, spin-polarised): 3.1 min on 4 vCPUs (Intel Xeon).", "r²SCAN single point with independent-particle optics (12 atoms, 180 k-points, 1 k-point for the optics, 31 empty bands, spin-polarised): 99 s on 4 vCPUs (Intel Xeon).", "Together these used 36 vCPU-minutes."]}}